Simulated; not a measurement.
{"formula": "Nb2O5", "space_group": "C2", "property": "a calculation that gave no result", "of": {"calculation": "the vibrations' shifts with pressure"}, "method": {"name": "the vibrations' shifts with pressure, for the crystal as relaxed in r²SCAN", "program": "dft"}, "notes": ["The remaining notes are on the crystal's structure and ground state.", "The gap in r²SCAN is typically 20 to 30% too narrow, by our tests."], "caution": "The crystal's structure or ground state is in some doubt; see the notes after the results.", "structure": {"cell": {"a": 6.089, "b": 5.152, "c": 5.763, "beta": 118.44}, "sites": [["Nb", "4c", 0.1908, 0, 0.7944], ["O", "2a", 0, 0.2421, 0], ["O", "4c", 0.0765, 0.6739, 0.8529], ["O", "4c", 0.1758, 0.0224, 0.4633]], "relaxed_in": "r²SCAN", "starting_structure": "a calculated one from the Materials Project"}, "ground_state": {"method": "r²SCAN", "program": "dft", "energy_above_hull_meV_per_atom": 354, "magnetic_order": "none"}, "notes_on_the_results": {"notes": ["No shifts with pressure are given, since the stress doesn't follow the strain smoothly, as happens near a transition.", "The remaining notes are on the crystal's structure and ground state.", "The crystal lies 354 meV per atom above another structure of this formula, a measured one (COD 1528678) in space group C2/c."]}, "run_times": {"this_calculation": ["r²SCAN relaxation in a fixed cell, 9 runs (7 atoms, 490 k-points): from 7 s (3 steps) to 14 s (5 steps) on 16 vCPUs (AMD EPYC), summing to 88 s."]}}